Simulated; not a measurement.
{"title": "SiH₂(g) → SiH₂*, at two neighbouring atoms of a step's edge (bare Si and bare Si) on otherwise H-covered 4H-SiC(000-1) with bilayer steps", "sort": "addition to dangling bonds", "process": "epitaxy on 4H-SiC from the vapour, or its doping, pretreatment or contamination", "equation": "SiH₂(g) → SiH₂*", "surface": "H-covered 4H-SiC(000-1) with bilayer steps: the face that ends in C, with a strip of the top bilayer, four zigzag chains wide, that runs along ⟨11-20⟩ and repeats every eight. The slab is two atomic layers thinner between the strips. The site is at the edge that ends in atoms with one dangling bond each. At the other edge, a top atom of Si is bonded to the lower terrace, and one of C bears two H. The terraces are far narrower than an off-axis wafer's, and only one of the polytype's two sorts of bilayer is on top. Each dangling bond bears H, except at the reacting site. The site is two neighbouring atoms of a step's edge (Si and Si), which are bare. What it costs to uncover a site isn't counted. In the equation, * marks a group on the surface.", "molecules": ["silylene"], "series": [{"series": "addition to dangling bonds, as the face changes (reaction: SiH₂(g) → SiH₂*; crystal: 4H-SiC; cover of the other sites: H)", "what_changes": "the face", "here": "(000-1) with bilayer steps, at two neighbouring atoms of a step's edge (bare Si and bare Si)"}, {"series": "addition to dangling bonds, as the reaction changes (crystal: 4H-SiC; face: (000-1) with bilayer steps; cover of the other sites: H; at two neighbouring atoms of a step's edge (bare Si and bare Si))", "what_changes": "the reaction", "here": "SiH₂(g) → SiH₂*"}, {"series": "addition to dangling bonds, as the site changes (reaction: SiH₂(g) → SiH₂*; crystal: 4H-SiC; face: (000-1) with bilayer steps; cover of the other sites: H)", "what_changes": "the site", "here": "at two neighbouring atoms of a step's edge (bare Si and bare Si)"}], "method": {"slab": "The slab has 6 atomic layers, and was built at the bulk's r²SCAN+rVV10 lattice constants. Its lowest two layers are held, as is the underside's ending of H. The top's reconstruction and cover were chosen, and weren't tested against others. For this record DFT relaxed all but the 96 held atoms of the slab's 230 (Si₈₀C₈₀H₇₀), in a periodic cell of 12.30 by 21.30 Å at 90° (2.62 nm²) that is 22.5 Å high.", "dft": "Plane-wave PAW DFT in our DFT code, with a cutoff of 510 eV (around which the plane waves fade out), the single k-point (0.25, 0.25), Gaussian smearing of 0.02 eV and a dipole correction. Each gas is one molecule in a box, at the same cutoff. Structures were converged on r²SCAN+rVV10's own forces, to 0.03 eV/Å unless a doubt says otherwise, by our optimiser, in which a learned potential only chooses the next point. Each energy is then a single point with a search for lower electronic states, magnetic ones included. The values in HSE06-D3(BJ), rev-vdW-DF2, RPBE and ωB97M-V are such single points on r²SCAN+rVV10's structures, and not those methods' own minima or saddles. RPBE has no dispersion term, so can put a state that dispersion binds, as it does a large adsorbed molecule, far too high.", "search": "Paths were searched with the potential PET-MAD (PET-MAD-S 1.6, learned from r²SCAN without spin), with D3(BJ) added. From 1 choice of reacting atoms it relaxed 80 poses with the bonds half made, tried to climb from 2 of them to saddles, and drove the bonds from 10 other starts, and found 10 paths, repeats included. One of the lowest paths was then tried in DFT. Each saddle has a negative curvature in DFT, and was followed down on both sides. A lower path, or another reaction altogether, may exist. Any barrier between the gas and the path's start wasn't searched for in DFT.", "zero_point_terms": "They are harmonic, from the vibrations of 13 atoms at and around the reacting bonds, with all the others held. Each is for r²SCAN+rVV10's own states, and needn't suit a method whose value is between others.", "warnings": "The optimiser's points go through the program's interface for dynamics, which can warn of a trajectory's energy whenever the search jumps to an unrelated structure. A real change of electronic state at a given structure shows against its single point, and is then listed as a doubt."}, "known_errors": ["This sort of step missed our check against measurements. Against the measured activation energy of acetylene's sticking on Si(001), with zero-point terms added and the lowest of our mechanisms, r²SCAN+rVV10 was 0.50 eV too low (311% of its size). On the same structures the error was 0.48 eV (302%) in HSE06-D3(BJ), 0.41 eV (255%) in rev-vdW-DF2, 0.01 eV (6%) in RPBE. An apparent activation energy of sticking is only a rough measure of the saddle's energy from the gas.", "In 94 random steps of this kind, a second search with two to four times the tries found a path more than 0.1 eV lower, or one with no barrier, in 6, where barriers averaged 1.0 eV. Six slower ones hadn't ended, and neither search can find a mechanism that wasn't among its routes.", "On our structures, mostly of non-metals, VASP's single points repeated 133 of r²SCAN+rVV10's barriers to 0.008 eV on average (1% of their mean size), and 159 reaction energies to 0.012 eV (1%). A finer k-mesh moved such values by under 0.01 eV on average (under 1%), and by 0.17 eV at most.", "Energies are electronic ones, extrapolated to no smearing, with no zero-point, thermal or entropy terms and no spin–orbit coupling. They hold for this slab and coverage, and the slab's size wasn't varied for this case."], "doubts": ["Some of these results are doubtful; see the notes after them."], "reacting_bonds": {"site_and_mechanism": "the Si atom bridges the two sites", "bonds_to_form": ["Si231–Si19", "Si231–Si18"]}, "outcome": "One saddle was found on the path.", "values": [{"quantity": "barrier", "definition": "The energy of the saddle less that of the path's start.", "eV": {"r²SCAN+rVV10": 0.02, "HSE06-D3(BJ)": 0.02, "rev-vdW-DF2": 0.03, "RPBE": 0.02, "ωB97M-V": 0.03}, "agreement": "The slab's 4 methods with dispersion span 0.01 eV.", "zero_point_term_to_add_eV": {"r²SCAN+rVV10": -0.01}}, {"quantity": "saddle's energy from the gas", "definition": "The energy of the saddle less that of the reactants apart. It's negative where the saddle lies below the gas's level.", "eV": {"r²SCAN+rVV10": -2.75, "HSE06-D3(BJ)": -2.91, "rev-vdW-DF2": -2.5, "RPBE": -2.06, "ωB97M-V": -2.51}, "agreement": "The slab's 4 methods with dispersion agree on the sign, and span 0.41 eV, or 15% of r²SCAN+rVV10's value. RPBE, without dispersion, has the same sign as r²SCAN+rVV10.", "zero_point_term_to_add_eV": {"r²SCAN+rVV10": 0.11}}, {"quantity": "reverse barrier", "definition": "The energy of the saddle less that of the path's end.", "eV": {"r²SCAN+rVV10": 1.51, "HSE06-D3(BJ)": 1.63, "rev-vdW-DF2": 1.63, "RPBE": 1.58, "ωB97M-V": 1.83}, "agreement": "The slab's 4 methods with dispersion span 0.32 eV, or 21% of r²SCAN+rVV10's value.", "zero_point_term_to_add_eV": {"r²SCAN+rVV10": -0.07}}, {"quantity": "adsorption energy, with a bond of the step's already formed", "definition": "The energy of the path's start less that of the reactants apart. In that state Si18–Si231 formed already, so the step has begun. Only places near the reacting sites were searched.", "eV": {"r²SCAN+rVV10": -2.77, "HSE06-D3(BJ)": -2.93, "rev-vdW-DF2": -2.53, "RPBE": -2.08, "ωB97M-V": -2.53}, "agreement": "The slab's 4 methods with dispersion agree on the sign, and span 0.40 eV, or 14% of r²SCAN+rVV10's value. RPBE, without dispersion, has the same sign as r²SCAN+rVV10.", "zero_point_term_to_add_eV": {"r²SCAN+rVV10": 0.12}}, {"quantity": "reaction energy", "definition": "The energy of the path's end less that of the reactants apart. It's negative where the step releases energy. The product is the minimum in which this path ends, and may not be the lowest.", "eV": {"r²SCAN+rVV10": -4.25, "HSE06-D3(BJ)": -4.54, "rev-vdW-DF2": -4.13, "RPBE": -3.64, "ωB97M-V": -4.33}, "agreement": "The slab's 4 methods with dispersion agree on the sign, and span 0.41 eV, or 10% of r²SCAN+rVV10's value. RPBE, without dispersion, has the same sign as r²SCAN+rVV10.", "zero_point_term_to_add_eV": {"r²SCAN+rVV10": 0.18}}], "rate_constants": {"about": "log₁₀ of rates in s⁻¹ over one saddle at one site, by harmonic transition-state theory. Each takes its method's energies, and r²SCAN+rVV10's quantum vibrations of the atoms that the zero-point terms cover, with those under 50 cm⁻¹ raised to that. The spread is that of the methods with dispersion. It isn't the whole error, since tunnelling, other paths, anharmonic motion and the other atoms' entropy are left out. None is given where a barrier is too low for the theory, or from a molecule that the method binds by under 3kT. They haven't been checked against measurements, and aren't rates of growth or etching.", "tables": [{"of": "Backwards from the path's end over the saddle.", "rates": [{"celsius": 1100, "log10_per_second": {"r²SCAN+rVV10": 8.5, "HSE06-D3(BJ)": 8.1, "rev-vdW-DF2": 8.1, "RPBE": 8.3, "ωB97M-V": 7.3}, "spread_in_decades": 1.2}, {"celsius": 1350, "log10_per_second": {"r²SCAN+rVV10": 9.4, "HSE06-D3(BJ)": 9.0, "rev-vdW-DF2": 9.0, "RPBE": 9.1, "ωB97M-V": 8.4}, "spread_in_decades": 1.0}, {"celsius": 1600, "log10_per_second": {"r²SCAN+rVV10": 10.0, "HSE06-D3(BJ)": 9.7, "rev-vdW-DF2": 9.7, "RPBE": 9.8, "ωB97M-V": 9.1}, "spread_in_decades": 0.9}]}]}, "notes": ["In the potential, 10 of the 10 paths that were found reached the product with no saddle.", "RPBE's values are less sure, since the program warned of the surface before the step (changed order)."], "states": {"about": "All of these are r²SCAN+rVV10's, unless a key names another method. An atom's number is its place in the cell, and a bonded neighbour is any atom within about 1.3 times the sum of the covalent radii, which at a saddle can be a mere contact. Energies count from the surface before the step, with any arriving gas far away. An imaginary wavenumber is from DFT's curvature along a direction that the optimiser's model gave, so its size is a lower limit. Stiff vibrations are the harmonic ones above 1300 cm⁻¹, of the atoms around the reacting bonds alone. Bader's charges are left out where their basins were doubtful, and on a slab with covalent bonds between like atoms, where their signs can mislead. Löwdin's are on another scale, and are too positive by the electrons that their orbitals miss, as their mean shows. Atoms' moments are Hirshfeld's. A slab's gap and edges are those of the whole thin slab at its k-points, surface states and underside included, so they aren't the material's own. Those points omit Γ, so they can overstate even the slab's gap, and serve only to compare states. Where a molecule has no bound empty level, its LUMO is a state of its box. The dipole is the whole cell's, and is positive where its positive end is on top.", "in_order": [{"state": "the surface before the step", "is": "a minimum", "stiff_vibrations_per_cm": [3014, 3014, 3021], "bonded_neighbours_Å": {"Si18": "C1 1.87, C2 1.87, C46 1.88", "Si19": "C3 1.87, C2 1.87, C47 1.88"}, "loewdin_charges_e": {"Si18": 0.81, "Si19": 0.81, "mean of all atoms": 0.04}, "moments_muB": {"cell": 2.0, "Si19": 0.6, "Si18": 0.6, "C2": 0.11}, "gap_eV": {"r²SCAN+rVV10": 1.71, "HSE06-D3(BJ)": 2.13}, "band_edges_from_the_vacuum_eV": {"r²SCAN+rVV10": {"highest_filled": -3.64, "lowest_empty": -1.94}, "HSE06-D3(BJ)": {"highest_filled": -3.94, "lowest_empty": -1.81}}, "dipole_e_Å": 2.48}, {"state": "the arriving gas", "is": "a molecule of SiH₂", "stiff_vibrations_per_cm": [2040, 2044], "bonded_neighbours_Å": {"Si231": "H233 1.52, H232 1.52"}, "loewdin_charges_e": {"Si231": 0.29, "mean of all atoms": 0.05}, "homo_lumo_gap_eV": {"r²SCAN+rVV10": 2.58, "HSE06-D3(BJ)": 3.01}}, {"state": "the path's start", "is": "a minimum", "energy_eV": -2.77, "lengths_Å": {"Si231–Si19": 3.92, "Si231–Si18": 2.36}, "stiff_vibrations_per_cm": [2139, 2162, 3007, 3015, 3016], "bonded_neighbours_Å": {"Si18": "C1 1.87, C2 1.87, C46 1.89, Si231 2.36", "Si19": "C3 1.87, C2 1.87, C47 1.88", "Si231": "H233 1.49, H232 1.50, Si18 2.36"}, "loewdin_charges_e": {"Si18": 0.88, "Si19": 0.81, "Si231": 0.13, "mean of all atoms": 0.04}, "moments_muB": {"cell": 0.0, "Si231": -0.68, "Si19": 0.55}, "gap_eV": {"r²SCAN+rVV10": 1.39, "HSE06-D3(BJ)": 1.81}, "dipole_e_Å": 2.35}, {"state": "the saddle", "is": "a saddle", "energy_eV": -2.75, "lengths_Å": {"Si231–Si19": 3.89, "Si231–Si18": 2.36}, "imaginary_wavenumber_per_cm": 118, "stiff_vibrations_per_cm": [2152, 2170, 3008, 3014, 3017], "bonded_neighbours_Å": {"Si18": "C1 1.87, C2 1.87, C46 1.90, Si231 2.36", "Si19": "C3 1.87, C2 1.87, C47 1.88", "Si231": "H233 1.49, H232 1.49, Si18 2.36"}, "loewdin_charges_e": {"Si18": 0.88, "Si19": 0.81, "Si231": 0.12, "mean of all atoms": 0.04}, "moments_muB": {"cell": 2.0, "Si231": 0.72, "Si19": 0.57}, "gap_eV": {"r²SCAN+rVV10": 1.36, "HSE06-D3(BJ)": 1.79}, "dipole_e_Å": 2.34}, {"state": "the path's end", "is": "a minimum", "energy_eV": -4.25, "lengths_Å": {"Si231–Si19": 2.4, "Si231–Si18": 2.41}, "stiff_vibrations_per_cm": [2115, 2140, 3010, 3012, 3018], "bonded_neighbours_Å": {"Si18": "C2 1.87, C1 1.89, C46 1.90, Si231 2.41", "Si19": "C2 1.87, C3 1.89, C47 1.90, Si231 2.40", "Si231": "H233 1.50, H232 1.50, Si19 2.40, Si18 2.41"}, "loewdin_charges_e": {"Si18": 0.85, "Si19": 0.85, "Si231": 0.16, "mean of all atoms": 0.04}, "gap_eV": {"r²SCAN+rVV10": 3.28, "HSE06-D3(BJ)": 3.88}, "dipole_e_Å": 2.37}]}, "structures": {"about": "Positions in Å of the reacting groups and the atoms that hold them, with the vacuum along +z. The slab is periodic in its plane, so two bonded atoms may be printed a cell apart. The minima and saddles are r²SCAN+rVV10's.", "the path's start": "C1 1.53 9.75 13.13; C2 4.62 9.76 13.13; C3 7.69 9.73 13.13; Si18 3.08 8.86 12.55; Si19 6.15 8.88 12.50; C46 3.08 8.86 10.65; C47 6.15 8.88 10.62; Si231 3.04 6.84 13.76; H232 2.52 7.14 15.13; H233 4.31 6.07 13.91", "the saddle": "C1 1.53 9.75 13.13; C2 4.62 9.75 13.13; C3 7.69 9.73 13.13; Si18 3.07 8.86 12.55; Si19 6.15 8.88 12.50; C46 3.07 8.86 10.66; C47 6.15 8.88 10.62; Si231 3.09 6.84 13.78; H232 1.99 6.77 14.78; H233 4.38 6.61 14.50", "the path's end": "C1 1.56 9.69 13.14; C2 4.61 9.92 13.11; C3 7.66 9.69 13.14; Si18 3.16 8.88 12.55; Si19 6.07 8.88 12.55; C46 3.09 8.87 10.65; C47 6.14 8.87 10.65; Si231 4.62 7.27 13.58; H232 4.62 5.77 13.63; H233 4.63 7.70 15.02"}, "notes_on_the_results": {"doubts": ["The total spin changes between the reactants apart and the path's start. The crossing between the spin states wasn't calculated, and may lie higher or slow the step.", "The total spin changes between the path's start and the saddle. The crossing between the spin states wasn't calculated, and may lie higher or slow the step.", "The total spin changes between the saddle and the path's end. The crossing between the spin states wasn't calculated, and may lie higher or slow the step.", "At the saddle none of the step's own bonds is clearly forming or breaking: each is either well beyond a bond's length or little changed by the unstable mode, in which H233 moves most. So it's either a very loose saddle or that of another motion on the way, such as a group's turning. Values that rest on it are this path's, and a better path may lie lower.", "The single point of the surface before the step has a force of 0.11 eV/Å, where the run that made its structure had 0.02.", "The program warned of the electronic state or energy of the surface before the step (changed order).", "The single point of the arriving gas has a force of 0.24 eV/Å, where the run that made its structure had 0.01."]}, "run_times": ["relaxations with the learned potential PET-MAD and D3(BJ) (230 atoms): 50 s on 8 vCPUs (Intel Xeon).", "r²SCAN+rVV10 relaxation in our DFT code, with the learned potential PET-MAD choosing the steps, 5 runs (230 atoms): 86 to 458 s each on 16 vCPUs (AMD EPYC).", "r²SCAN+rVV10 single point in our DFT code, with a search for lower electronic states, 8 runs (230 to 233 atoms): 162 to 553 s each on 16 vCPUs (AMD EPYC, Intel Xeon).", "search for the step's paths with the learned potential PET-MAD and D3(BJ) (233 atoms): 1,498 s on 16 vCPUs (AMD EPYC).", "r²SCAN+rVV10 relaxation of a molecule in our DFT code, with the learned potential PET-MAD choosing the steps (3 atoms): 16 s on 8 vCPUs (AMD EPYC).", "r²SCAN+rVV10 single point of a molecule in our DFT code, with a search for lower electronic states (3 atoms): 55 s on 8 vCPUs (AMD EPYC).", "r²SCAN+rVV10 search for saddles and their ends in our DFT code, with the learned potential PET-MAD choosing the steps (233 atoms): 7,159 s on 16 vCPUs (AMD EPYC).", "rev-vdW-DF2 single point of a molecule in our DFT code, with a search for lower electronic states (3 atoms): 14 s on 8 vCPUs (AMD EPYC).", "RPBE single point of a molecule in our DFT code, with a search for lower electronic states (3 atoms): 8 s on 8 vCPUs (AMD EPYC).", "HSE06-D3(BJ) single point of a molecule in our DFT code, with a search for lower electronic states (3 atoms): 20 s on 8 vCPUs (AMD EPYC).", "ωB97M-V single point of a molecule in our DFT code, with a search for lower electronic states (3 atoms): 45 s on 8 vCPUs (AMD EPYC).", "rev-vdW-DF2 single point in our DFT code, with a search for lower electronic states (230 atoms): 230 s on 16 vCPUs (AMD EPYC).", "RPBE single point in our DFT code, with a search for lower electronic states (230 atoms): 151 s on 16 vCPUs (AMD EPYC).", "HSE06-D3(BJ) single point in our DFT code, with a search for lower electronic states (230 atoms): 31 s on one H200.", "ωB97M-V single point in our DFT code, with a search for lower electronic states (230 atoms): 98 s on one H200.", "rev-vdW-DF2 single points on 3 structures in our DFT code, with a search for lower electronic states (233 atoms): 591 s on 16 vCPUs (AMD EPYC).", "RPBE single points on 3 structures in our DFT code, with a search for lower electronic states (233 atoms): 548 s on 16 vCPUs (AMD EPYC).", "HSE06-D3(BJ) single points on 3 structures in our DFT code, with a search for lower electronic states (233 atoms): 81 s on one H200.", "ωB97M-V single points on 3 structures in our DFT code, with a search for lower electronic states (233 atoms): 285 s on one H200.", "r²SCAN+rVV10 force constants by finite differences in our DFT code, 4 runs (230 to 233 atoms): 1,434 to 5,137 s each on 16 vCPUs (AMD EPYC, Intel Xeon).", "r²SCAN+rVV10 force constants by finite differences in our DFT code (3 atoms): 43 s on 8 vCPUs (AMD EPYC)."]}